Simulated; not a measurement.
{"formula": "Li2AgRuCl8", "space_group": "P2/m", "property": "magnetic ground state among collinear orders", "method": {"name": "r²SCAN", "program": "dft", "known_error": "On insulators without a U in our tests, it told rightly whether a magnet has a net moment or is an antiferromagnet in 124 of 135, missed measured ordered moments by 0.4 μB on average, and gave an order to 9 of 22 that really have none. Its competing phases and elements may have used any of our builds. Put on one zero, their energies agreed within 0.13 meV per atom in nine of ten, but about one magnetic run in fifty ended in another state."}, "notes": ["The moments are spins alone, and a site's is that within a sphere whose radius is about 0.4 of its atom's shortest bond. That holds only a third to three quarters of a 4d or 5d ion's spin.", "A label such as Cl3 counts that element's sites, in the structure's order."], "caution": "Some of these results are doubtful; see the notes after them.", "structure": {"cell": {"a": 5.713, "b": 7.755, "c": 5.97, "beta": 94.48}, "sites": [["Li", "2i", 0, 0.2412, 0], ["Ag", "1g", 0.5, 0, 0.5], ["Ru", "1h", 0.5, 0.5, 0.5], ["Cl", "2m", 0.2121, 0, 0.1783], ["Cl", "2n", 0.2385, 0.5, 0.1819], ["Cl", "4o", 0.2834, 0.2839, 0.6591]], "relaxed_in": "r²SCAN", "starting_structure": "a calculated one from the Alexandria database"}, "values": {"magnetic_order": "antiferromagnetic", "kind_of_order_is_decided_in_this_method": true, "net_moment_μB_per_formula_unit": 0.0, "site_moments_μB": {"Ag": [0.25, -0.25], "Ru": [1.36, -1.36], "Cl3": [0.08, -0.08], "Cl2": [0.07, -0.07], "Cl1": [0.09, -0.09]}, "list_of_orders": [{"order": "the ground state's order (spins opposed in all of the Ru–Ru pairs at 5.71 Å and none at 5.97 Å)", "energy_meV_per_magnetic_atom": -47}, {"order": "spins opposed in none of the Ru–Ru pairs at 5.71 Å and all at 5.97 Å", "energy_meV_per_magnetic_atom": -42}, {"order": "spins opposed in all of the Ru–Ru pairs at 5.71 Å and all at 5.97 Å", "energy_meV_per_magnetic_atom": -11.5}, {"order": "parallel spins", "energy_meV_per_magnetic_atom": 0}]}, "ground_state": {"method": "r²SCAN", "program": "dft", "energy_above_hull_meV_per_atom": 29}, "notes_on_the_results": {"notes": ["By their coarse meshes of k-points, the list's energies can be several meV off.", "The crystal's relaxation began in space group P-1 with 12 atoms in the primitive cell, and ended within 0.03 Å of the higher symmetry of space group P2/m.", "Spins are opposed in all of the Ru–Ru pairs at 5.71 Å and in none at 5.97 Å. The spins form alternating (100) layers, 5.7 Å apart.", "This is the lowest state found from 24 collinear starts. The list's distances and energies, per Ru, are from rougher runs with fewer k-points, on one structure close to the final one. With the two compared states relaxed and with the full k-points, this state lies 45 meV per Ru below parallel spins.", "Without a U, the gap in r²SCAN of a compound with moments on an open d shell can be several times too narrow.", "The ground state leaves out spin–orbit coupling, which is strong on Ru, and can change or remove the moments, and with them the order and any gap."]}}